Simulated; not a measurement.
{"formula": "Ba8GeN2", "space_group": "C2/m", "property": "Bader charges", "method": {"name": "r²SCAN+rVV10, with Bader's analysis of the density", "program": "our DFT code", "known_error": "In our tests on over 100 crystals, our DFT code's and VASP's mean charges of an element differed by 0.01 e in the median, and by about 0.3 e at most, in perchlorates, where our DFT code's match a calculation with all the electrons."}, "notes": ["Sites are numbered by element in the order of the structure's list, and are given only where an element's atoms differ by 0.05 e or more.", "A Bader charge is not an oxidation state: in a salt it's usually smaller, and in an alloy it also counts how the atoms share the space.", "Our own script averages the atoms' charges, and gives any maximum of the density on a bond between two like atoms of a non-metal or metalloid to those atoms.", "Electrons between the atoms, as in an electride, count as an atom's unless the density has a maximum there.", "The remaining notes are on the crystal's structure and ground state.", "r²SCAN+rVV10 can give a metal moments that are too large, or that the real one lacks, and can choose the wrong order."], "caution": "The crystal's structure or ground state is in some doubt; see the notes after the results.", "values": {"mean_charges_e": {"Ba": 0.8, "Ge": -2.13, "N": -1.87}, "charges_of_unlike_sites_e": {"Ba1": 0.85, "Ba2": 0.54, "Ba3": 0.9}, "mean_basin_volumes_Å3": {"Ba": 55.5, "Ge": 65.9, "N": 25.9}, "electrons_outside_the_atoms_per_formula_unit": 0.48}, "structure": {"cell": {"a": 16.901, "b": 9.545, "c": 7.178, "beta": 94.68}, "sites": [["Ba", "4i", 0.1692, 0, 0.2724], ["Ba", "4i", 0.311, 0, 0.7486], ["Ba", "8j", 0.0999, 0.2076, 0.7426], ["Ge", "2a", 0, 0, 0], ["N", "4i", 0.1736, 0, 0.6243]], "relaxed_in": "r²SCAN+rVV10", "starting_structure": "a calculated one from the Alexandria database"}, "ground_state": {"method": "r²SCAN+rVV10", "program": "our DFT code", "energy_above_hull_meV_per_atom": 106, "magnetic_order": "ferromagnetic", "kind_of_order_is_decided_in_this_method": false}, "notes_on_the_results": {"notes": ["The density has maxima away from the nuclei, whose 0.48 electrons per formula unit belong to no atom.", "The basins leave out 3% of the cell, where the density is under 0.001 electrons per bohr³ or belongs to no atom.", "The remaining notes are on the crystal's structure and ground state.", "The magnetic order is undecided, since no order with opposed spins was tried."]}, "run_times": {"this_property": ["Our DFT code, r²SCAN+rVV10 single point with Bader charges (11 atoms, 189 k-points, spin-polarised): 11 min on 16 vCPUs (AMD EPYC)."]}}